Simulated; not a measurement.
{"formula": "Ca2La2Pd15", "space_group": "R-3m", "property": "barrier to an atom's migration", "of": {"atom": "Pd", "mechanism": "vacancy", "path": "the easiest"}, "method": {"name": "r²SCAN in a supercell, on paths from nudged elastic bands in the learned potential PET-MAD", "program": "The DFT code, with UPET 0.3.1 and ASE 3.30 for the paths", "known_error": "For vacancies in eight pure metals in our tests, plain r²SCAN missed measured barriers by 0.12 eV on average."}, "notes": ["The barrier is the least energy, above the lowest form of one isolated vacancy, at which the hops that were found join into an endless path. The energy to make the vacancy, its binding to other defects, and zero-point motion are left out.", "The supercell has 76 atoms and repeats every 11.6 Å, with the crystal's lattice held. The vacancy is neutral, since the crystal is a metal.", "The potential's own figures and the size corrections come from structures that the learned potential PET-MAD relaxed and DFT didn't. The potential was trained on r²SCAN.", "Only hops between Pd's own sites were tried, though in an alloy a path through another element's may be lower.", "Each energy has its own size correction, for the strain between the defect and its periodic copies, which the potential finds in a cell of 304 atoms.", "The limiting hop is that of DFT's path, and needn't be the one that sets the potential's own barrier.", "An element's sites are numbered in the order in which the structure lists them.", "The search follows a limited number of forms and hops, and can miss a lower path.", "Fixed settings of the search for hops, unless a run says otherwise: BFGS relaxes the defect's forms to 0.015 eV/Å or for 150 steps, whichever comes first. Each hop is first relaxed halfway along, in up to 5 of the roomiest ways past the atoms in between. Only hops that may bear on a barrier, and a few more, get a band, by one of those ways. Another way gets one only if its middle lies below that band's top, so a lower way can be missed. A band starts with 5 to 9 images between its ends, and has springs of 1 eV/Å² and the improved tangent. FIRE moves it to 0.3 eV/Å or for 25 steps, and then, with its top image climbing and looser limits for the others, to 0.04 eV/Å or for 80 steps. A band that passes a resting place is split there. A top image that hasn't settled is then moved on its own, by BFGS. A hop is given up if its ends relax to other places, if over 0.12 eV/Å is left on its top image, or if an atom jumps over 2.2 Å between images. In a larger cell BFGS relaxes each form and saddle to 0.01 eV/Å or for 110 steps, with a saddle kept from moving along its unstable mode, or along its band if none is found. It counts as lost there if its fastest atom's distance to one of its 4 nearest neighbours changes by over 0.3 Å. Any band still running 120 minutes into the search is stopped, and so is any relaxation at 180 minutes.", "Fixed settings of the denser bands in PET-MAD: up to 12 hops that still have no saddle, and may decide the easiest path or the barrier that was asked for, get such bands from two starts, and keep the lower. Those have 7 to 35 images between their ends, whatever number the run has set, and springs of 5 eV/Å². FIRE moves them whole for up to 250 steps, and only then do their top images climb, by BFGS. They are given up 220 minutes into the search, and in this potential the search's other two limits on time are 180 minutes longer than usual.", "Fixed settings of DFT's correction of a hop: it takes up to 10 quasi-Newton steps, which start from the potential's force constants and move no atom over 0.2 Å. They end once the next is predicted to change the energy by under 0.02 eV, or 0.06 after the last that is allowed, and that change is added. A saddle whose first forces reach 0.15 eV/Å (rms) is also tested by a step off it, if any step is left."], "structure": {"cell": {"a": 9.214, "c": 13.975}, "sites": [["Ca", "6c", 0, 0, 0.1031], ["La", "6c", 0, 0, 0.3566], ["Pd", "9d", 0.5, 0, 0.5], ["Pd", "18f", 0.3115, 0, 0], ["Pd", "18h", 0.1633, 0.8367, 0.4883]], "relaxed_in": "r²SCAN", "starting_structure": "a calculated one from the Alexandria database"}, "values": {"barrier_eV": 1.22, "path_crosses_the_crystal": "in all three directions", "hops_calculated_in_DFT": [{"between": "Pd3 and Pd3", "length_Å": 2.63, "saddle_above_the_lowest_form_eV": 1.14}, {"between": "Pd3 and Pd2", "length_Å": 2.78, "saddle_above_the_lowest_form_eV": 1.22}, {"between": "Pd3 and Pd1", "length_Å": 2.69, "saddle_above_the_lowest_form_eV": 1.32}], "energy_above_the_lowest_form_eV": {"Pd3": 0.0, "Pd1": 0.02}, "neighbours_of_the_moving_atom": {"at_the_limiting_saddle": "4 Pd at 2.66 to 2.95 Å and 2 La at 2.99 Å", "nearest_other_atom_there": "Pd at 3.18 Å", "nearest_Pd_there_had_they_not_moved": "2.41 to 3.06 Å", "nearest_Pd_when_it_is_on_its_lattice_site": "8 at 2.74 to 2.89 Å"}, "size_correction_in_the_barrier_eV": 0.03, "by_the_learned_potential_alone": {"barrier_eV": 1.18, "energies_along_the_limiting_hop_without_size_correction_eV": [0.07, 0.3, 0.67, 1.02, 1.33, 1.27, 1.18, 1.06, 0.97], "limiting_hop_bows_by_Å": 0.5}}, "ground_state": {"method": "r²SCAN", "program": "dft", "energy_above_hull_meV_per_atom": 61, "magnetic_order": "none"}, "notes_on_the_results": {"notes": ["As the potential relaxes it, without DFT, the vacancy is lowest at Pd1 (1 atom of Ca has moved 2.0 Å). It is 0.02 eV higher at Pd3 (2 atoms of Ca have moved up to 2.4 Å) and 0.97 eV higher at Pd2.", "On the potential's vacancy and saddle, r²SCAN found forces of 0.07 eV/Å (rms). Relaxing them in r²SCAN moved atoms by up to 0.13 Å. That took 1 step for the vacancy and 1 step for the saddle.", "Of 7 candidate hops, the potential has a finished band for 5. With no correction for the cell's size, it has the limiting hop's top at 1.33 eV. The lowest hops that this calculation left to the potential are one from Pd1 to Pd2, of 2.74 Å, with its top at 1.41 eV; one from Pd3 to Pd2, of 2.89 Å, at 1.56 eV. Those with no finished band include one from Pd2 to Pd2, of 2.87 Å along a, whose roughly relaxed middle lies at 1.79 eV.", "In the supercell the potential has 1.19 eV for the saddle that limits its own easiest path, and on the same structures, with no atom moved, a second potential, PET-OMat, has 1.12 eV."]}, "run_times": {"this_property": ["The learned potential PET-MAD, relaxations and nudged elastic bands for a vacancy's hops, then single points of the smaller cell in PET-OMat (75 atoms, at least 5 paths, minima and saddles relaxed again with 303 atoms): 5.0 min on 16 vCPUs (AMD EPYC).", "The learned potential PET-MAD, finite-difference Hessian to precondition DFT's steps, 5 runs (75 atoms): 66 to 70 s each on 4 vCPUs (AMD EPYC), summing to 5.7 min.", "r²SCAN single point, 10 runs (75 atoms, 54 k-points): 2.7 to 7.7 min each on 16 vCPUs, summing to 46 min.", "Together these used 14 vCPU-hours."]}}